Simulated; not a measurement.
{"formula": "Al2SiO5", "space_group": "P-1", "property": "point defect", "of": {"defect": "interstitial O"}, "method": {"name": "HSE06 supercell at one k-point, with the atoms relaxed from where r²SCAN left them after a search in PBEsol, and corrected for its size, with r²SCAN's changes of energy in a larger supercell of 224 atoms", "program": "VASP 6.6.1, with our DFT code for the band gap and the permittivities, and pydefect 0.10.1 for the correction", "known_error": "This sort of defect wasn't checked systematically, but donors' levels deeper than 0.1 eV were 0.3 eV from measured ones on average, and anion vacancies' 0.5 eV; those tests had no larger supercell and no relaxation in the hybrid."}, "notes": ["Charges from +2 to −2 were calculated, in a supercell of 96 atoms whose images lie 9.6 Å apart. There, at one mean-value k-point, away from Γ, VASP relaxed 100 defect structures with PBEsol, and then, with r²SCAN, the best at each charge that the defect held. A relaxation stops, often at its first step in the second functional, once it is predicted to gain under 4 meV more in the first or 8 meV in the second, and that gain is counted. One that runs out of steps may have up to 50 meV left. The size correction (after Kumagai and Oba) uses a static permittivity of 7.7 to 8.3 by axis.", "Each charge's spin was chosen at a k-point that splits degenerate levels, and in PBEsol unless another came close there, so a higher one may be the true one. Only its likeliest places were calculated, so a lower one may have been missed. Only the nearest neighbours are listed, so longer bonds may be left out.", "The remaining notes are on the crystal's structure and ground state.", "The gap in r²SCAN is typically 20 to 30% too narrow, by our tests."], "caution": "Some of these results are doubtful; see the notes after them.", "structure": {"cell": {"a": 5.572, "b": 7.126, "c": 7.851, "alpha": 74, "beta": 89.98, "gamma": 78.88}, "sites": [["Al", "2i", 0.042, 0.3246, 0.296], ["Al", "2i", 0.1405, 0.9004, 0.3864], ["Al", "2i", 0.3357, 0.1115, 0.083], ["Al", "2i", 0.4504, 0.7028, 0.6988], ["Si", "2i", 0.2065, 0.7037, 0.065], ["Si", "2i", 0.3106, 0.2912, 0.6684], ["O", "2i", 0.0344, 0.2911, 0.0533], ["O", "2i", 0.0711, 0.2823, 0.5547], ["O", "2i", 0.1392, 0.8785, 0.6307], ["O", "2i", 0.1669, 0.8914, 0.1524], ["O", "2i", 0.2558, 0.4983, 0.2309], ["O", "2i", 0.2555, 0.501, 0.7249], ["O", "2i", 0.3192, 0.1223, 0.3151], ["O", "2i", 0.3711, 0.1094, 0.8532], ["O", "2i", 0.4352, 0.7167, 0.9354], ["O", "2i", 0.4549, 0.7249, 0.4546]], "relaxed_in": "r²SCAN", "starting_structure": "a measured one from the Crystallography Open Database"}, "values": {"host_band_gap_eV": 7.72, "stable_charges": [2, 1, 0, -2], "transition_levels": [{"charges": "+2/+1", "above_valence_band_eV": 0.44, "below_conduction_band_eV": 7.27}, {"charges": "+1/0", "above_valence_band_eV": 1.14, "below_conduction_band_eV": 6.58}, {"charges": "0/-2", "above_valence_band_eV": 3.85, "below_conduction_band_eV": 3.87}]}, "ground_state": {"method": "r²SCAN", "program": "our DFT code", "energy_above_hull_meV_per_atom": 0, "magnetic_order": "none"}, "notes_on_the_results": {"notes": ["VASP then relaxed the perfect cell and five of the defect's structures in HSE06, on the same lattice. The perfect cell's atoms moved by up to 0.01 Å, which gained 0.01 eV, and the defect's structures were given the same moves beforehand. The valence-band top is the perfect cell's highest level, moved by r²SCAN's step from its k-point to the true top. The gap of 7.72 eV is HSE06's by our DFT code on r²SCAN's structure, plus the 0.02 eV by which relaxing widened it at the cell's k-point.", "With r²SCAN, VASP also relaxed the states that are stable or nearly so in a larger supercell, of 224 atoms whose images lie 13.2 Å apart, and corrected them likewise. That changed their energies by −0.03 eV at +2, −0.02 eV at +1, −0.02 eV at 0, −0.04 eV at −1 and −0.01 eV at −2. HSE06 wasn't run in that cell, and its energies at those charges are given the same changes.", "As the Fermi level rises through the gap, the defect's charge goes from +2 to +1, then 0, then −2. (+2/+1) lies 0.44 eV above the valence-band top and 7.27 eV below the conduction-band bottom. (+1/0) lies 1.14 eV above the valence-band top and 6.58 eV below the conduction-band bottom. (0/−2) lies 3.85 eV above the valence-band top and 3.87 eV below the conduction-band bottom. It takes more than one electron at once (negative U), and there the charge −1 lies 0.34 eV higher.", "Counting from the valence-band top, the study from r²SCAN's energies, in HSE06's gap of 7.70 eV on r²SCAN's structure, has (+2/+1) at 0.26 eV; (+1/0) at 1.33 eV; (0/−2) at 3.90 eV.", "At a charge of −2, it has 2 Si at 1.69 Å and 1 Al at 1.85 Å. At a charge of 0, it has 1 O at 1.44 Å and 1 Si at 1.72 Å, and one O atom has moved 0.8 Å away from it. At a charge of +1, with one unpaired electron and 56% of the atoms' spin on one O, it has 1 O at 1.34 Å. At a charge of +2, it has 2 O at 1.41 Å.", "The defect's own relaxation in HSE06 gained 0.09 eV at +2, 0.07 eV at +1, 0.04 eV at 0, 0.01 eV at −1 and 0.01 eV at −2.", "The following capture's numbers are only for information, and aren't settled, since one of its two states isn't counted as stable. At a charge of −1 the defect can capture a hole from the valence-band top, which frees 4.19 eV. The atoms then move, by 2.3 amu^½ Å in mass-weighted distance, and give 2.84 eV to phonons, so the emission peaks at 1.35 eV. Of that relaxation, 0.43 eV is the correction for the cell's size, mostly for the ions' polarisation beyond it. The motion and its forces are only those within the cell. By the forces that set off that motion, the phonons' mean energy is 59 meV, and so the Huang–Rhys factor is 48. That makes the band 0.96 eV wide at half its height in the cold, and 1.07 eV at 300 K. The two states' parabolas cross 0.16 eV up, which is the classical barrier to capture without light. Any error in HSE06's gap passes into these energies. This capture is at the level (0/−1), 4.19 eV above the valence-band top and 3.53 eV below the conduction-band bottom. That isn't among the levels above, since the state at a charge of −1 misses being stable by 0.34 eV where it comes nearest. In that state, with one unpaired electron and 88% of the atoms' spin on two O, it has 1 Si at 1.66 Å, 1 Al at 1.76 Å and 1 O at 1.93 Å, and one O atom has moved 1.1 Å away from it.", "In the study in r²SCAN, the last hole at a charge of +2 is bound hardly more deeply, if at all, than one that traps itself in the perfect crystal, which gains 0.80 eV with its self-interaction avoided. So it may belong or pass to the host, and that charge may not be stable. HSE06 often makes so wide a gap too narrow, by a few tenths of an eV or, in the widest, by over 2 eV, so levels may lie further from one edge or both than is given, and one just inside the true gap may be missed."]}, "run_times": {"this_property": ["Our DFT code, r²SCAN single point (32 atoms, 36 k-points): 6 s on 16 vCPUs (AMD EPYC).", "Our DFT code, HSE06 single point with band energies (32 atoms, 24 k-points, bands at 5 k-points): 2.2 min on 16 vCPUs (AMD EPYC).", "Our DFT code, r²SCAN single point with band energies (32 atoms, 72 k-points, bands at 4 k-points): 13 s on 16 vCPUs (AMD EPYC).", "Our DFT code, r²SCAN DFPT Γ-point phonons, permittivity and Born charges with their ground state (32 atoms, 36 k-points, further k-points of its own for the field's response): 88 s on 16 vCPUs (AMD EPYC).", "pydefect, finite-size charge corrections, 83 runs: 2 to 4 s each on 4 vCPUs, summing to 3.6 min.", "Its runs, timed or not, include those on the perfect crystal, and the semilocal search for the defect's structures."]}}